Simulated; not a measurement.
{"formula": "SrSiO3", "space_group": "R-3c", "property": "electric field gradients and quadrupole couplings", "method": {"name": "r²SCAN", "program": "dft", "known_error": "In our tests on 74 crystals, 83 quadrupole couplings of various elements lay typically 10% from the measured ones, and within 25% four times in five, though small ones can be far off."}, "notes": ["The gradients are for atoms at rest. Vzz is the tensor's principal value of largest size. A coupling is the size of eQVzz/h, for the isotope's tabulated quadrupole moment Q (Stone, IAEA, INDC(NDS)-0833, 2021). A site's number counts its element's sites in the structure's order.", "The remaining notes are on the crystal's structure and ground state.", "The gap in r²SCAN is typically 20 to 30% too narrow, by our tests."], "caution": "The crystal's structure or ground state is in some doubt; see the notes after the results.", "structure": {"cell": {"a": 7.027, "c": 31.053}, "sites": [["Sr", "6b", 0, 0, 0], ["Sr", "12c", 0, 0, 0.1614], ["Si", "18e", 0.253, 0, 0.25], ["O", "18e", 0.7871, 0, 0.25], ["O", "36f", 0.002, 0.3643, 0.2951]], "relaxed_in": "r²SCAN", "starting_structure": "a calculated one from the Open Quantum Materials Database"}, "values": {"sites": {"Sr1": {"Vzz_1e21_V_per_m2": 7.34, "asymmetry": 0.0, "isotope": "87Sr", "quadrupole_coupling_size_MHz": 54.1, "highest_NQR_line_MHz": 9.02}, "Sr2": {"Vzz_1e21_V_per_m2": 8.0, "asymmetry": 0.0, "isotope": "87Sr", "quadrupole_coupling_size_MHz": 59.0, "highest_NQR_line_MHz": 9.84}, "Si": {"Vzz_1e21_V_per_m2": -4.58, "asymmetry": 0.79}, "O1": {"Vzz_1e21_V_per_m2": 7.5, "asymmetry": 0.08, "Vzz_axis": "at right angles to c", "isotope": "17O", "quadrupole_coupling_size_MHz": 4.64, "highest_NQR_line_MHz": 1.39}, "O2": {"Vzz_1e21_V_per_m2": 4.13, "asymmetry": 0.07, "Vzz_axis": "towards a neighbouring Si", "isotope": "17O", "quadrupole_coupling_size_MHz": 2.56, "highest_NQR_line_MHz": 0.767}}}, "ground_state": {"method": "r²SCAN", "program": "dft", "energy_above_hull_meV_per_atom": 83, "magnetic_order": "none"}, "notes_on_the_results": {"notes": ["By Löwdin's projections, O1's p orbital along the axis of Vzz holds 1.59 electrons, and the two across it 1.79 each on average; O2's p orbital along the axis of Vzz holds 1.63 electrons, and the two across it 1.74 each on average. These counts move charge from anions to cations, so they compare only between sites with like neighbours, and to about 0.03 electron. In our tests an imbalance of under 0.2 electron followed the gradient poorly.", "The remaining notes are on the crystal's structure and ground state.", "The crystal's relaxation began in space group C2/c with 30 atoms in the primitive cell, and ended within 0.03 Å of the higher symmetry of space group R-3c.", "The crystal lies 83 meV per atom above another structure of this formula, a measured one (COD 2006166) in space group C2/c."]}, "run_times": {"this_property": ["r²SCAN single point with electric field gradients (30 atoms, 98 k-points): 10 s on 16 vCPUs (AMD EPYC).", "r²SCAN single point (30 atoms, 98 k-points): 15 s on 16 vCPUs (AMD EPYC).", "Together these used 6.7 vCPU-minutes."]}}